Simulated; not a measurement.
{"formula": "Cu2PSe4", "space_group": "I-42m", "property": "surface energy and work function", "of": {"face": "(0 0 1)", "termination": "half a plane of P, with 2 Se at 1.17 Å beneath it as cut"}, "method": {"name": "r²SCAN on a slab", "program": "dft", "known_error": "In our r²SCAN tests, work functions were 0.2 eV too low on average and up to 0.7 (37 faces of 16 crystals), and five elements' mean surface energies within 21% of measurement; compounds' are untested."}, "notes": ["The surface stress is rough: in our test on one face of a metal, it went from 0.8 to 1.9 N/m with the mesh and the thickness.", "The cut leaves half of one plane on each side, and a face that ends in a whole plane can have very different values.", "The cut breaks 6.2 P–Se (2.24 Å) bonds per nm², for the two new faces together.", "The slab is bare and stoichiometric. A learned potential (PET-OMat) chose its cut and starting positions, from which r²SCAN relaxed it. A reconstruction may have been missed, and no other thickness was tried."], "caution": "Some of these results are doubtful; see the notes after them.", "structure": {"cell": {"a": 5.674, "c": 9.788}, "sites": [["Cu", "4d", 0, 0.5, 0.25], ["P", "2a", 0, 0, 0], ["Se", "8i", 0.2382, 0.2382, 0.1196]], "relaxed_in": "r²SCAN", "starting_structure": "a calculated one from the Open Quantum Materials Database", "slab": {"atoms": 42, "thickness_A": 14.7, "surface_cell": {"a": 5.67, "b": 11.35, "gamma": 90.0}}}, "values": {"surface_energy_J_per_m2": 0.34, "work_function_eV": 5.41, "tensile_surface_stress_averaged_over_directions_N_per_m": 0.5, "outer_atoms_move_out_from_slab_middle_A": {"P": -0.59}}, "ground_state": {"method": "r²SCAN", "program": "dft", "energy_above_hull_meV_per_atom": 0, "magnetic_order": "none"}, "notes_on_the_results": {"notes": ["Relaxing forms new Cu–P bonds of 2.36 Å.", "It moves P atoms by up to 1.2 Å, so the values are of a face that has rearranged, and may no longer end as it was cut.", "The atoms of so soft a crystal can stay where the learned potential left them, with forces under the limit, so the outer atoms' moves are unsure."]}, "run_times": {"this_property": ["The learned potential PET-OMat, first guess at the structure, which DFT may not use (7 atoms): 9 s on 4 vCPUs (AMD EPYC).", "The learned potential PET-OMat, screening and relaxations of candidate slabs, 3 runs (at most 112 atoms): from 33 s (1 face) to 3.4 min (12 faces) on 16 vCPUs (AMD EPYC), summing to 4.7 min.", "r²SCAN relaxation in a fixed cell, 3 runs (cell with vacuum): from 4.4 min (28 atoms, 28 k-points, 5 steps) to 19 min (42 atoms, 28 k-points, 6 steps) on 16 vCPUs, summing to 30 min.", "r²SCAN single point, 5 runs: from 35 s (7 atoms, 1,380 k-points) to 3.0 min (42 atoms, 50 k-points, cell with vacuum) on 16 vCPUs, summing to 8.2 min.", "r²SCAN single point (7 atoms, 1,400 k-points): 70 s on 4 vCPUs (AMD EPYC).", "Together these used 11 vCPU-hours.", "These runs were for 3 cuts of its faces together."]}}